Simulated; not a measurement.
{"formula": "Ba2Co2ClF7", "space_group": "P2_1/m", "property": "electric field gradients and quadrupole couplings", "method": {"name": "r²SCAN+U (U = 2.3 eV on Co)", "program": "dft", "known_error": "In our tests on 74 crystals, none a known magnet or with a U, 83 quadrupole couplings lay typically 10% from the measured ones, but small ones can be far off, and in four salts with nearly degenerate d orbitals Fe's Mössbauer splittings were mostly 1.6 to 3 times too large."}, "notes": ["The gradients are for atoms at rest. Vzz is the tensor's principal value of largest size. A coupling is the size of eQVzz/h, for the isotope's tabulated quadrupole moment Q (Stone, IAEA, INDC(NDS)-0833, 2021). A site's number counts its element's sites in the structure's order.", "The gradients are those of the magnetic state, whose order, uneven filling of the orbitals or slight distortion can give a site a gradient or an asymmetry that the structure's symmetry forbids. Where it makes a site's atoms differ, the largest is given. An NQR line leaves out the hyperfine field of that order, which would split it.", "The remaining notes are on the crystal's structure and ground state.", "In our tests on five chlorides and bromides, the gap in r²SCAN with a U was up to 1.5 eV too narrow. We have tested no fluoride, whose gap may be several eV too narrow.", "r²SCAN+U can choose the wrong magnetic order, or give one to a crystal that really has none."], "caution": "The crystal's structure or ground state is in some doubt; see the notes after the results.", "structure": {"cell": {"a": 7.666, "b": 5.815, "c": 8.943, "beta": 106.96}, "sites": [["Ba", "2e", 0.1662, 0.25, 0.4109], ["Ba", "2e", 0.204, 0.25, 0.9275], ["Co", "2e", 0.6725, 0.25, 0.2664], ["Co", "2e", 0.6859, 0.25, 0.8266], ["Cl", "2e", 0.6212, 0.25, 0.5318], ["F", "2e", 0.7537, 0.25, 0.0672], ["F", "4f", 0.126, 0.5055, 0.159], ["F", "4f", 0.1396, 0.4997, 0.6545], ["F", "4f", 0.4927, 0.0023, 0.1669]], "relaxed_in": "r²SCAN+U (U = 2.3 eV on Co)", "starting_structure": "a measured one from the Crystallography Open Database"}, "values": {"sites": {"Ba1": {"Vzz_1e21_V_per_m2": 7.69, "asymmetry": 0.58, "isotope": "137Ba", "quadrupole_coupling_size_MHz": 43.9, "highest_NQR_line_MHz": 23.1}, "Ba2": {"Vzz_1e21_V_per_m2": 5.25, "asymmetry": 0.01, "isotope": "137Ba", "quadrupole_coupling_size_MHz": 30.0, "highest_NQR_line_MHz": 15.0}, "Co1": {"Vzz_1e21_V_per_m2": 9.16, "asymmetry": 0.41, "isotope": "59Co", "quadrupole_coupling_size_MHz": 93.1, "highest_NQR_line_MHz": 19.6}, "Co2": {"Vzz_1e21_V_per_m2": 9.06, "asymmetry": 0.57, "isotope": "59Co", "quadrupole_coupling_size_MHz": 92.0, "highest_NQR_line_MHz": 19.0}, "Cl": {"Vzz_1e21_V_per_m2": 9.14, "asymmetry": 0.25, "Vzz_axis": "along c (towards a neighbouring Co)", "isotope": "35Cl", "quadrupole_coupling_size_MHz": 18.1, "highest_NQR_line_MHz": 9.12}, "F1": {"Vzz_1e21_V_per_m2": 7.47, "asymmetry": 0.14}, "F2": {"Vzz_1e21_V_per_m2": 4.1, "asymmetry": 0.36}, "F3": {"Vzz_1e21_V_per_m2": 4.27, "asymmetry": 0.28}, "F4": {"Vzz_1e21_V_per_m2": 8.04, "asymmetry": 0.2}}}, "ground_state": {"method": "r²SCAN+U", "program": "dft", "energy_above_hull_meV_per_atom": 0, "magnetic_order": "ferrimagnetic"}, "notes_on_the_results": {"notes": ["By Löwdin's projections, Cl's p orbital along the axis of Vzz holds 1.81 electrons, and the two across it 1.88 each on average. These counts move charge from anions to cations, so they compare only between sites with like neighbours, and to about 0.03 electron. In our tests an imbalance of under 0.2 electron followed the gradient poorly.", "The remaining notes are on the crystal's structure and ground state.", "Its opposed Co moments are equal, as in an antiferromagnet, and it counts as ferrimagnetic only because no symmetry relates their sites.", "The electrons with a U may settle in several states, and this is the lowest that a search found in this cell."]}, "run_times": {"this_property": ["r²SCAN+U single point with electric field gradients (24 atoms, 120 k-points, spin-polarised): 69 s on 16 vCPUs (AMD EPYC).", "r²SCAN+U single point (24 atoms, 120 k-points, spin-polarised): 71 s on 16 vCPUs (AMD EPYC).", "Together these used 37 vCPU-minutes."]}}